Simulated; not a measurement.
{"formula": "Fe(IO3)3", "space_group": "P6_3", "property": "surface energy and band edges", "of": {"face": "(1 1 -2 0)", "termination": "half a plane of Fe, with O at 0.16 Å beneath it as cut"}, "method": {"name": "r²SCAN on a slab, with HSE06 for the band edges that are marked so", "program": "dft", "known_error": "Magnets with a gap are untested, and on ten faces of other crystals ionisation energies were on average 0.8 eV too low in r²SCAN and 0.4 eV off in HSE06, and up to 1.7 and 1.1 too low."}, "notes": ["The slab was started in the crystal's magnetic order, and no other was tried at the face.", "The band edges are the crystal's own, and leave out the face's states in the gap.", "The moments are sizes, for each element's outermost atoms, however deep those lie. Each is within a sphere whose radius is about 0.4 of its atom's shortest bond, so a change in that bond at the face changes the value by that alone.", "The cut leaves half of one plane on each side, and a face that ends in a whole plane can have very different values.", "The cut breaks 7.1 Fe–O (2.00 to 2.02 Å) bonds per nm², for the two new faces together.", "The slab's atoms weren't shaken in DFT, so any distortion that orders the orbitals at the face may have been missed. In our tests with a U on six faces whose ions have a choice of orbitals, shaking lowered two surface energies, by 12 and 23%.", "The slab is bare and stoichiometric. A learned potential (PET-OMat) chose its cut and starting positions, from which r²SCAN relaxed it, with its middle held. A reconstruction may have been missed.", "The values leave out spin–orbit coupling.", "The remaining notes are on the crystal's structure and ground state.", "r²SCAN can choose the wrong magnetic order, or give one to a crystal that really has none."], "caution": "Some of these results are doubtful; see the notes after them.", "structure": {"cell": {"a": 9.277, "c": 5.251}, "sites": [["Fe", "2b", "1/3", "2/3", 0], ["I", "6c", 0.0216, 0.3363, 0.3621], ["O", "6c", 0.0503, 0.2229, 0.1112], ["O", "6c", 0.1273, 0.5466, 0.2169], ["O", "6c", 0.1885, 0.7115, 0.7705]], "relaxed_in": "r²SCAN", "starting_structure": "a calculated one from the Materials Project", "slab": {"atoms": 130, "thickness_A": 23.2, "surface_cell": {"a": 5.25, "b": 16.07, "gamma": 90.0}}}, "values": {"surface_energy_J_per_m2": 0.64, "ionisation_energy_eV": 7.51, "electron_affinity_eV": 5.54, "ionisation_energy_hse06_eV": 8.54, "electron_affinity_hse06_eV": 4.8, "gap_at_face_eV": 1.82, "empty_surface_states_below_conduction_bottom_eV": 0.16, "tensile_surface_stress_averaged_over_directions_N_per_m": -0.1, "outer_atoms_move_out_from_slab_middle_A": {"Fe": -0.87}, "moment_within_spheres_of_topmost_atoms_μB": {"Fe": 3.61}, "their_moment_within_spheres_in_the_crystal_μB": {"Fe": 3.93}}, "ground_state": {"method": "r²SCAN", "program": "dft", "energy_above_hull_meV_per_atom": 0, "magnetic_order": "antiferromagnetic"}, "notes_on_the_results": {"notes": ["Those differ slightly, which adds to the error of any difference between the runs, and can by itself fail a check.", "Relaxing forms new Fe–O bonds of 1.95 Å in place of severed ones.", "It moves Fe atoms by up to 1.6 Å, so the values are of a face that has rearranged, and may no longer end as it was cut.", "Another cut of this face, which the learned potential puts about as low or lower, wasn't calculated to the end or failed a check.", "The remaining notes are on the crystal's structure and ground state.", "Without a U, the gap in r²SCAN of a compound with moments on an open d shell can be several times too narrow."]}, "run_times": {"this_property": ["The learned potential PET-OMat, first guess at the structure, which DFT may not use (26 atoms): 12 s on 4 vCPUs (AMD EPYC).", "The learned potential PET-OMat, screening and relaxations of candidate slabs, 5 runs: from 1.9 min (at most 96 atoms, 1 face) to 14 min (at most 200 atoms, 8 faces) on 16 vCPUs, summing to 25 min.", "r²SCAN relaxation in a fixed cell, 5 runs (spin-polarised, cell with vacuum): from 1.9 min (52 atoms, 8 k-points, 10 steps) to 5.5 min (130 atoms, 4 k-points, 9 steps) on 16 vCPUs (AMD EPYC), summing to 15 min.", "r²SCAN single point, 13 runs (spin-polarised): from 11 s (26 atoms, 36 k-points) to 5.0 min (26 atoms, 684 k-points) on 16 vCPUs, summing to 21 min.", "r²SCAN single point (26 atoms, 28 k-points, spin-polarised): 61 s on 4 vCPUs (AMD EPYC).", "r²SCAN single point (130 atoms, 36 k-points, spin-polarised, cell with vacuum): 19 min on 32 vCPUs (Intel Xeon).", "r²SCAN single point with band energies, 3 runs (spin-polarised): from 15 s (26 atoms, 36 k-points, bands at 1 k-point) to 10 min (130 atoms, 8 k-points, bands at 22 k-points, cell with vacuum) on 16 vCPUs (AMD EPYC), summing to 14 min.", "HSE06 single point with band energies (26 atoms, 36 k-points, bands at 7 k-points, spin-polarised): 3.0 min on 16 vCPUs (AMD EPYC).", "HSE06 single point, 2 runs (spin-polarised, cell with vacuum): 3.8 min (52 atoms, 6 k-points) and 4.6 min (78 atoms, 3 k-points) on 16 vCPUs (AMD EPYC).", "r²SCAN single point (78 atoms, 9 k-points, spin-polarised, cell with vacuum): 17 min on 32 vCPUs (Intel Xeon).", "r²SCAN single point (78 atoms, 36 k-points, spin-polarised, cell with vacuum): 13 min on 16 vCPUs (AMD EPYC).", "Together these used 46 vCPU-hours.", "These runs were for 5 cuts of its faces together."]}}